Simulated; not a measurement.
{"formula": "Cs2Bi2US6", "space_group": "C2/m", "property": "band gap", "method": {"name": "HSE06, without phonons or spin–orbit coupling", "program": "dft", "known_error": "We have no test on such magnets, and in our tests on four magnetic dioxides of actinides HSE06 missed the measured gap by 0.3 eV on average."}, "notes": ["Whether the gap is direct is judged in the zone of the magnetic cell, which is twice as large as the crystal's primitive cell and folds its bands.", "Spin–orbit coupling, which is left out, may narrow this gap.", "In our tests on 266 insulators with bismuth, it took 0.45 eV off the gap in the median, and up to 1.7.", "HSE06 with spin–orbit coupling isn't set up here for magnets.", "The remaining notes are on the crystal's structure and ground state.", "A partly filled 5f shell has several states in r²SCAN, and a calculation can end in one that is up to 0.1 eV per atom above the lowest, with another gap and another ranking of the magnetic orders.", "The ground state's moments on uranium are the spins alone, without the orbital moments that spin–orbit coupling brings. The real moments on uranium, and their order, may be quite different, or they may vanish.", "r²SCAN puts the filled 5f levels of uranium too high and the empty ones too low, so the real gap may be much wider than r²SCAN's.", "The ground state's two gaps alone don't show whether spin–orbit coupling has inverted the bands.", "r²SCAN+rVV10 can choose the wrong magnetic order, or give one to a crystal that really has none."], "caution": "Some of these results are doubtful; see the notes after them.", "structure": {"cell": {"a": 7.088, "b": 12.218, "c": 8.525, "beta": 106.63}, "sites": [["Cs", "4g", 0, 0.1705, 0], ["Bi", "4h", 0, 0.3325, 0.5], ["U", "2c", 0, 0, 0.5], ["S", "4i", 0.2581, 0, 0.317], ["S", "8j", 0.2261, 0.1611, 0.6847]], "relaxed_in": "r²SCAN+rVV10", "starting_structure": "a calculated one from the Alexandria database"}, "values": {"band_gap_eV": 2.7, "gap_type": "direct", "least_direct_gap_eV": 2.7, "band_gap_with_spin_orbit_eV": null}, "ground_state": {"method": "r²SCAN+rVV10", "program": "dft", "energy_above_hull_meV_per_atom": 0, "band_gap_eV": 1.05, "band_gap_with_spin_orbit_eV": 0.63, "magnetic_order": "antiferromagnetic"}, "notes_on_the_results": {"notes": ["HSE06's state is the lower of two that were found with the d or f orbitals filled differently, by 1 meV per atom.", "The remaining notes are on the crystal's structure and ground state.", "The spins lie 7.1 Å or more apart and hardly couple, so they would be paramagnetic at all but the lowest temperatures."]}, "run_times": {"this_property": ["HSE06 single point with band energies, with its SCF unconverged (22 atoms, 12 k-points, bands at 8 k-points, spin-polarised): 1.8 min on 32 vCPUs (Intel Xeon).", "HSE06 single point with band energies, 2 runs (22 atoms, 12 k-points, bands at 8 k-points, spin-polarised): 20 to 25 min each on 32 vCPUs (Intel Xeon).", "PBEsol+U single point, 2 runs (22 atoms, 4 k-points, spin-polarised): 23 s to 2.0 min each on 4 vCPUs (Intel Xeon).", "PBEsol+U search for the lowest filling of the orbitals (22 atoms, 4 k-points, spin-polarised, light settings): 2.1 min on 4 vCPUs (Intel Xeon).", "Together these used 25 vCPU-hours."]}}